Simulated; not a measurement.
{"formula": "HoCu4In", "space_group": "F-43m", "property": "Bader charges", "method": {"name": "r²SCAN, with Bader's analysis of the density", "program": "our DFT code", "known_error": "In our tests on ten compounds of lanthanides with 4f in the core, our DFT code's charge on the lanthanide was 0.03 to 0.08 e higher than VASP's, and no other element's differed by more."}, "notes": ["A Bader charge is not an oxidation state: in a salt it's usually smaller, and in an alloy it also counts how the atoms share the space.", "Our own script averages the atoms' charges, and gives any maximum of the density on a bond between two like atoms of a non-metal or metalloid to those atoms.", "Electrons between the atoms, as in an electride, count as an atom's unless the density has a maximum there.", "The remaining notes are on the crystal's structure and ground state.", "Ho is calculated as trivalent, with its 4f electrons held in the core, so their moment and levels are left out. Its PAW file is pslibrary's, regenerated with an added f projector that was set by agreement with VASP."], "structure": {"cell": {"a": 7.147}, "sites": [["Ho", "4a", 0, 0, 0], ["Cu", "16e", 0.6247, 0.6247, 0.6247], ["In", "4c", 0.25, 0.25, 0.25]], "relaxed_in": "r²SCAN", "starting_structure": "a calculated one from the Open Quantum Materials Database"}, "values": {"mean_charges_e": {"Ho": 1.53, "Cu": -0.36, "In": -0.11}, "mean_basin_volumes_Å3": {"Ho": 15.1, "Cu": 14.0, "In": 20.1}}, "ground_state": {"method": "r²SCAN", "program": "our DFT code", "energy_above_hull_meV_per_atom": 0, "magnetic_order_without_4f_moments": "none"}, "run_times": {"this_property": ["Our DFT code, r²SCAN single point with Bader charges (6 atoms, 1,024 k-points): 16 s on 4 vCPUs (AMD EPYC)."]}}